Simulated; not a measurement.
{"material": "amorphous Si₀.₆P₀.₄O₂.₂ on GaN", "family": "amorphous insulators on GaN and silicon carbide", "design": {"channel": "GaN", "host": "Si", "guest": "P", "share": 0.4, "nitrogen": 0}, "what": "one periodic stack of amorphous Si₀.₆P₀.₄O₂.₂ and GaN(0001), with two interfaces", "formula": "Ga120H18N120O86P14Si21", "method": "Quenched from the melt with the learned potential PET-MAD, and partly relaxed in r²SCAN with the channel's inner planes held. The barriers use this stack's line-up, HSE06 edges for the channel, and dielectric-dependent PBE0 edges for the vibrating glass. The channel is two mirrored halves, whose backs are capped with hydrogen and face each other across a gap.", "check_against_measurements": {"summary": "Barriers for holes were compared with 18 photoemission values from three groups, mostly of simple oxides on GaN. A change of insulator within one group's values was 0.63 eV off, against 1.03 eV for predicting no change, but among the metal oxides alone it was hardly better than predicting no change. Barriers for electrons failed the same check (1.6 eV off, no better than no change), and oxynitrides, the interface's own dipole and the other properties are unchecked.", "properties": {"barrier for holes": {"bar": "missed, with an error in a change of 0.63 eV, where 0.5 was allowed and predicting no change gives 1.03", "least_change_taken_as_resolved": "0.65 eV"}}, "failed": {"barrier for electrons": "an error in a change of 1.63 eV, against a bar of 0.50 and 1.60 for predicting no change"}}, "known_limit": "Against 12 measured cases on GaN and SiC, ten of this method's conduction edges were within about 0.8 eV, as often high as low. MgO's was about 3 eV too low, and that of an oxide of Al and Ti 1.5 eV too high. So a change in the barrier for electrons between insulators was no better than predicting none.", "caveats": ["By our own rule, a cell is partly crystallised if its cations' strongest Bragg peak is over half a perfect crystal's. Glassy ones have 0.15 to 0.4 of it, and some lie between.", "The hybrid's gaps of these glasses can miss those of real films by about 2 eV either way. Silica's is 9.9 eV against a measured 8.9 (Afanas'ev and Stesmans, 2000), and MgO's barriers on GaN are 2.3 eV for holes and 0.1 for electrons, against a measured 1.2 and 2.8 (Supardan and colleagues, 2019)."], "against_photoemission": "This very pair wasn't compared. In the check's SiO₂ on GaN, the barrier for holes is within 0.1 eV of the median of 2 series of measurements (whose values span 1.2 eV). This design may miss by another amount.", "quench_ps": 13.8, "partly_crystallised": false, "strongest_bragg_peak_of_the_cations": 0.219, "barriers_ev": {"electrons": 4.864, "holes": 1.745}, "r2scan_gap_at_one_k_point_ev": 0.051, "largest_force_left_ev_angstrom": 0.085, "structure_from_learned_potential": {"lattice_angstrom": [[9.567, 5.524, 0.0], [-9.567, 5.524, 0.0], [0.0, 0.0, 48.921]], "sites_fractional": [["Ga", 0.9951, 0.4941, 0.573], ["Ga", 0.1667, 0.8372, 0.5728], ["Ga", 0.9987, 0.9972, 0.5708], ["Ga", 0.1603, 0.3251, 0.5727], ["Ga", 0.3352, 0.66, 0.5772], ["Ga", 0.3406, 0.1662, 0.5711], ["Ga", 0.5034, 0.501, 0.573], ["Ga", 0.6693, 0.8267, 0.5751], ["Ga", 0.5021, 0.9995, 0.5734], ["Ga", 0.666, 0.3338, 0.5679], ["Ga", 0.8346, 0.6675, 0.5696], ["Ga", 0.8376, 0.168, 0.5734], ["N", 0.1672, 0.6649, 0.5639], ["N", 0.3372, 0.9977, 0.5596], ["N", 0.171, 0.1627, 0.5601], ["N", 0.331, 0.4932, 0.5615], ["N", 0.5012, 0.8303, 0.5632], ["N", 0.5022, 0.337, 0.5583], ["N", 0.6661, 0.6661, 0.5585], ["N", 0.8301, 0.9987, 0.5612], ["N", 0.668, 0.1661, 0.56], ["N", 0.8339, 0.4988, 0.5591], ["N", 0.0014, 0.8311, 0.5582], ["N", 0.9987, 0.3332, 0.5591], ["Ga", 0.1675, 0.6666, 0.5214], ["Ga", 0.334, 0.9996, 0.5199], ["Ga", 0.1675, 0.1665, 0.52], ["Ga", 0.333, 0.4993, 0.521], ["Ga", 0.5002, 0.8323, 0.5216], ["Ga", 0.4997, 0.3346, 0.5189], ["Ga", 0.666, 0.6669, 0.5195], ["Ga", 0.8319, 0.9993, 0.5206], ["Ga", 0.6668, 0.1655, 0.5198], ["Ga", 0.8343, 0.5004, 0.5191], ["Ga", 0.0007, 0.8332, 0.5191], ["Ga", 0.9997, 0.3331, 0.5198], ["N", 0.0, 0.5, 0.5074], ["N", 0.1667, 0.8333, 0.5074], ["N", 0.0, 0.0, 0.5074], ["N", 0.1667, 0.3333, 0.5074], ["N", 0.3333, 0.6667, 0.5074], ["N", 0.3333, 0.1667, 0.5074], ["N", 0.5, 0.5, 0.5074], ["N", 0.6667, 0.8333, 0.5074], ["N", 0.5, 0.0, 0.5074], ["N", 0.6667, 0.3333, 0.5074], ["N", 0.8333, 0.6667, 0.5074], ["N", 0.8333, 0.1667, 0.5074], ["Ga", 0.0, 0.5, 0.4673], ["Ga", 0.1667, 0.8333, 0.4673], ["Ga", 0.0, 0.0, 0.4673], ["Ga", 0.1667, 0.3333, 0.4673], ["Ga", 0.3333, 0.6667, 0.4673], ["Ga", 0.3333, 0.1667, 0.4673], ["Ga", 0.5, 0.5, 0.4673], ["Ga", 0.6667, 0.8333, 0.4673], ["Ga", 0.5, 0.0, 0.4673], ["Ga", 0.6667, 0.3333, 0.4673], ["Ga", 0.8333, 0.6667, 0.4673], ["Ga", 0.8333, 0.1667, 0.4673], ["N", 0.1667, 0.6667, 0.4543], ["N", 0.3333, 1.0, 0.4543], ["N", 0.1667, 0.1667, 0.4543], ["N", 0.3333, 0.5, 0.4543], ["N", 0.5, 0.8333, 0.4543], ["N", 0.5, 0.3333, 0.4543], ["N", 0.6667, 0.6667, 0.4543], ["N", 0.8333, 1.0, 0.4543], ["N", 0.6667, 0.1667, 0.4543], ["N", 0.8333, 0.5, 0.4543], ["N", 0.0, 0.8333, 0.4543], ["N", 1.0, 0.3333, 0.4543], ["Ga", 0.1667, 0.6667, 0.4143], ["Ga", 0.3333, 1.0, 0.4143], ["Ga", 0.1667, 0.1667, 0.4143], ["Ga", 0.3333, 0.5, 0.4143], ["Ga", 0.5, 0.8333, 0.4143], ["Ga", 0.5, 0.3333, 0.4143], ["Ga", 0.6667, 0.6667, 0.4143], ["Ga", 0.8333, 1.0, 0.4143], ["Ga", 0.6667, 0.1667, 0.4143], ["Ga", 0.8333, 0.5, 0.4143], ["Ga", 0.0, 0.8333, 0.4143], ["Ga", 1.0, 0.3333, 0.4143], ["N", 0.0, 0.5, 0.4012], ["N", 0.1667, 0.8333, 0.4012], ["N", 0.0, 0.0, 0.4012], ["N", 0.1667, 0.3333, 0.4012], ["N", 0.3333, 0.6667, 0.4012], ["N", 0.3333, 0.1667, 0.4012], ["N", 0.5, 0.5, 0.4012], ["N", 0.6667, 0.8333, 0.4012], ["N", 0.5, 0.0, 0.4012], ["N", 0.6667, 0.3333, 0.4012], ["N", 0.8333, 0.6667, 0.4012], ["N", 0.8333, 0.1667, 0.4012], ["Ga", 0.0, 0.5, 0.3612], ["Ga", 0.1667, 0.8333, 0.3612], ["Ga", 0.0, 0.0, 0.3612], ["Ga", 0.1667, 0.3333, 0.3612], ["Ga", 0.3333, 0.6667, 0.3612], ["Ga", 0.3333, 0.1667, 0.3612], ["Ga", 0.5, 0.5, 0.3612], ["Ga", 0.6667, 0.8333, 0.3612], ["Ga", 0.5, 0.0, 0.3612], ["Ga", 0.6667, 0.3333, 0.3612], ["Ga", 0.8333, 0.6667, 0.3612], ["Ga", 0.8333, 0.1667, 0.3612], ["N", 0.1667, 0.6667, 0.3481], ["N", 0.3333, 1.0, 0.3481], ["N", 0.1667, 0.1667, 0.3481], ["N", 0.3333, 0.5, 0.3481], ["N", 0.5, 0.8333, 0.3481], ["N", 0.5, 0.3333, 0.3481], ["N", 0.6667, 0.6667, 0.3481], ["N", 0.8333, 1.0, 0.3481], ["N", 0.6667, 0.1667, 0.3481], ["N", 0.8333, 0.5, 0.3481], ["N", 0.0, 0.8333, 0.3481], ["N", 1.0, 0.3333, 0.3481], ["H", 0.3333, 1.0, 0.3272], ["H", 0.1667, 0.1667, 0.3272], ["H", 0.3333, 0.5, 0.3272], ["H", 0.5, 0.8333, 0.3272], ["H", 0.6667, 0.6667, 0.3272], ["H", 0.6667, 0.1667, 0.3272], ["H", 0.8333, 0.5, 0.3272], ["H", 0.0, 0.8333, 0.3272], ["H", 1.0, 0.3333, 0.3272], ["Ga", 0.0022, 0.5001, 0.9969], ["Ga", 0.1635, 0.8335, 0.9994], ["Ga", 0.9976, 0.9985, 0.0012], ["Ga", 0.1681, 0.3325, 0.0003], ["Ga", 0.3326, 0.666, 0.0019], ["Ga", 0.3295, 0.1679, 0.0003], ["Ga", 0.512, 0.4981, 0.9975], ["Ga", 0.6652, 0.8372, 0.9992], ["Ga", 0.5007, 0.0021, 0.006], ["Ga", 0.6672, 0.3463, 0.9979], ["Ga", 0.8385, 0.673, 0.9975], ["Ga", 0.833, 0.1664, 0.9981], ["N", 0.1664, 0.6667, 0.0125], ["N", 0.3326, 0.001, 0.0124], ["N", 0.1635, 0.1678, 0.0139], ["N", 0.3397, 0.4989, 0.0114], ["N", 0.4966, 0.833, 0.0143], ["N", 0.4977, 0.3284, 0.0143], ["N", 0.6687, 0.6708, 0.0114], ["N", 0.8296, 0.0009, 0.0129], ["N", 0.668, 0.1709, 0.0117], ["N", 0.8388, 0.5062, 0.0118], ["N", 0.0004, 0.8339, 0.0146], ["N", 0.0, 0.3326, 0.0116], ["Ga", 0.1655, 0.6665, 0.0526], ["Ga", 0.3314, 0.9999, 0.0534], ["Ga", 0.1659, 0.1667, 0.0534], ["Ga", 0.3351, 0.499, 0.0525], ["Ga", 0.5, 0.8323, 0.0542], ["Ga", 0.5003, 0.3328, 0.0533], ["Ga", 0.6677, 0.6671, 0.052], ["Ga", 0.8329, 0.0001, 0.0527], ["Ga", 0.6689, 0.1695, 0.0529], ["Ga", 0.8348, 0.5019, 0.0519], ["Ga", 0.9992, 0.8325, 0.0533], ["Ga", 0.9998, 0.3336, 0.0523], ["N", 0.0, 0.5, 0.0662], ["N", 0.1667, 0.8333, 0.0662], ["N", 0.0, 0.0, 0.0662], ["N", 0.1667, 0.3333, 0.0662], ["N", 0.3333, 0.6667, 0.0662], ["N", 0.3333, 0.1667, 0.0662], ["N", 0.5, 0.5, 0.0662], ["N", 0.6667, 0.8333, 0.0662], ["N", 0.5, 0.0, 0.0662], ["N", 0.6667, 0.3333, 0.0662], ["N", 0.8333, 0.6667, 0.0662], ["N", 0.8333, 0.1667, 0.0662], ["Ga", 0.0, 0.5, 0.1062], ["Ga", 0.1667, 0.8333, 0.1062], ["Ga", 0.0, 0.0, 0.1062], ["Ga", 0.1667, 0.3333, 0.1062], ["Ga", 0.3333, 0.6667, 0.1062], ["Ga", 0.3333, 0.1667, 0.1062], ["Ga", 0.5, 0.5, 0.1062], ["Ga", 0.6667, 0.8333, 0.1062], ["Ga", 0.5, 0.0, 0.1062], ["Ga", 0.6667, 0.3333, 0.1062], ["Ga", 0.8333, 0.6667, 0.1062], ["Ga", 0.8333, 0.1667, 0.1062], ["N", 0.1667, 0.6667, 0.1193], ["N", 0.3333, 1.0, 0.1193], ["N", 0.1667, 0.1667, 0.1193], ["N", 0.3333, 0.5, 0.1193], ["N", 0.5, 0.8333, 0.1193], ["N", 0.5, 0.3333, 0.1193], ["N", 0.6667, 0.6667, 0.1193], ["N", 0.8333, 1.0, 0.1193], ["N", 0.6667, 0.1667, 0.1193], ["N", 0.8333, 0.5, 0.1193], ["N", 0.0, 0.8333, 0.1193], ["N", 1.0, 0.3333, 0.1193], ["Ga", 0.1667, 0.6667, 0.1593], ["Ga", 0.3333, 1.0, 0.1593], ["Ga", 0.1667, 0.1667, 0.1593], ["Ga", 0.3333, 0.5, 0.1593], ["Ga", 0.5, 0.8333, 0.1593], ["Ga", 0.5, 0.3333, 0.1593], ["Ga", 0.6667, 0.6667, 0.1593], ["Ga", 0.8333, 1.0, 0.1593], ["Ga", 0.6667, 0.1667, 0.1593], ["Ga", 0.8333, 0.5, 0.1593], ["Ga", 0.0, 0.8333, 0.1593], ["Ga", 1.0, 0.3333, 0.1593], ["N", 0.0, 0.5, 0.1723], ["N", 0.1667, 0.8333, 0.1723], ["N", 0.0, 0.0, 0.1723], ["N", 0.1667, 0.3333, 0.1723], ["N", 0.3333, 0.6667, 0.1723], ["N", 0.3333, 0.1667, 0.1723], ["N", 0.5, 0.5, 0.1723], ["N", 0.6667, 0.8333, 0.1723], ["N", 0.5, 0.0, 0.1723], ["N", 0.6667, 0.3333, 0.1723], ["N", 0.8333, 0.6667, 0.1723], ["N", 0.8333, 0.1667, 0.1723], ["Ga", 0.0, 0.5, 0.2124], ["Ga", 0.1667, 0.8333, 0.2124], ["Ga", 0.0, 0.0, 0.2124], ["Ga", 0.1667, 0.3333, 0.2124], ["Ga", 0.3333, 0.6667, 0.2124], ["Ga", 0.3333, 0.1667, 0.2124], ["Ga", 0.5, 0.5, 0.2124], ["Ga", 0.6667, 0.8333, 0.2124], ["Ga", 0.5, 0.0, 0.2124], ["Ga", 0.6667, 0.3333, 0.2124], ["Ga", 0.8333, 0.6667, 0.2124], ["Ga", 0.8333, 0.1667, 0.2124], ["N", 0.1667, 0.6667, 0.2254], ["N", 0.3333, 1.0, 0.2254], ["N", 0.1667, 0.1667, 0.2254], ["N", 0.3333, 0.5, 0.2254], ["N", 0.5, 0.8333, 0.2254], ["N", 0.5, 0.3333, 0.2254], ["N", 0.6667, 0.6667, 0.2254], ["N", 0.8333, 1.0, 0.2254], ["N", 0.6667, 0.1667, 0.2254], ["N", 0.8333, 0.5, 0.2254], ["N", 0.0, 0.8333, 0.2254], ["N", 1.0, 0.3333, 0.2254], ["H", 0.3333, 1.0, 0.2463], ["H", 0.1667, 0.1667, 0.2463], ["H", 0.3333, 0.5, 0.2463], ["H", 0.5, 0.8333, 0.2463], ["H", 0.6667, 0.6667, 0.2463], ["H", 0.6667, 0.1667, 0.2463], ["H", 0.8333, 0.5, 0.2463], ["H", 0.0, 0.8333, 0.2463], ["H", 1.0, 0.3333, 0.2463], ["O", 0.2028, 0.5836, 0.656], ["O", 0.3499, 0.4613, 0.7126], ["O", 0.3985, 0.3647, 0.9252], ["O", 0.8896, 0.7054, 0.6924], ["O", 0.8199, 0.2801, 0.9212], ["O", 0.8184, 0.9942, 0.851], ["P", 0.2374, 0.7357, 0.6662], ["O", 0.3692, 0.9289, 0.7373], ["O", 0.0058, 0.234, 0.8691], ["O", 0.9977, 0.9806, 0.9648], ["P", 0.1166, 0.0204, 0.9028], ["O", 0.6218, 0.1192, 0.9421], ["Si", 0.2136, 0.3584, 0.7308], ["O", 0.7275, 0.6999, 0.771], ["O", 0.6013, 0.1795, 0.7481], ["Si", 0.7432, 0.5937, 0.6813], ["P", 0.6914, 0.6476, 0.62], ["O", 0.9674, 0.9456, 0.607], ["P", 0.322, 0.2311, 0.7741], ["Si", 0.4443, 0.0989, 0.7361], ["Si", 0.0382, 0.8387, 0.6845], ["O", 0.4445, 0.5955, 0.6645], ["O", 0.6222, 0.3468, 0.9247], ["O", 0.8511, 0.3152, 0.6548], ["O", 0.0605, 0.0959, 0.8348], ["O", 0.4781, 0.1607, 0.653], ["O", 0.4301, 0.2119, 0.6055], ["O", 0.2422, 0.1312, 0.6784], ["O", 0.1143, 0.2256, 0.7117], ["Si", 0.7623, 0.2442, 0.7391], ["O", 0.312, 0.695, 0.8708], ["O", 0.7632, 0.0224, 0.9134], ["O", 0.3608, 0.6292, 0.6125], ["O", 0.1403, 0.1514, 0.9206], ["O", 0.2415, 0.0372, 0.8895], ["O", 0.1201, 0.6667, 0.7388], ["Si", 0.5021, 0.7279, 0.9466], ["P", 0.9724, 0.0952, 0.8608], ["P", 0.5913, 0.5761, 0.879], ["O", 0.172, 0.902, 0.6083], ["O", 0.149, 0.8465, 0.9628], ["O", 0.4398, 0.5578, 0.883], ["P", 0.3795, 0.7591, 0.8415], ["O", 0.2289, 0.528, 0.9155], ["Si", 0.1362, 0.2347, 0.6331], ["O", 0.8791, 0.4059, 0.7466], ["O", 0.4604, 0.3673, 0.675], ["O", 0.6108, 0.8575, 0.9642], ["Si", 0.031, 0.501, 0.7319], ["Si", 0.2335, 0.8047, 0.7219], ["O", 0.7601, 0.2419, 0.7052], ["P", 0.8183, 0.0987, 0.7806], ["O", 0.6809, 0.777, 0.6118], ["Si", 0.0106, 0.851, 0.9527], ["O", 0.3408, 0.1457, 0.7499], ["O", 0.7114, 0.6387, 0.6507], ["P", 0.7712, 0.8128, 0.7904], ["O", 0.3277, 0.8511, 0.8309], ["P", 0.8251, 0.3104, 0.6242], ["O", 0.8503, 0.1444, 0.9605], ["O", 0.6862, 0.7395, 0.8724], ["Si", 0.4624, 0.504, 0.6887], ["O", 0.8714, 0.704, 0.9606], ["O", 0.935, 0.8974, 0.7964], ["P", 0.0907, 0.9592, 0.6237], ["Si", 0.2621, 0.2563, 0.9417], ["Si", 0.0935, 0.1199, 0.6875], ["O", 0.5894, 0.4455, 0.9682], ["Si", 0.3604, 0.6344, 0.8959], ["O", 0.2023, 0.3586, 0.9579], ["O", 0.3378, 0.6504, 0.9621], ["O", 0.0367, 0.8922, 0.6508], ["O", 0.5953, 0.4886, 0.8574], ["O", 0.5585, 0.5151, 0.6097], ["O", 0.6208, 0.5886, 0.6998], ["O", 0.9945, 0.9603, 0.6944], ["O", 0.9969, 0.0016, 0.8817], ["O", 0.9761, 0.1446, 0.786], ["O", 0.0645, 0.4972, 0.9614], ["P", 0.5129, 0.167, 0.6229], ["O", 0.6434, 0.5664, 0.9082], ["O", 0.0684, 0.2476, 0.605], ["O", 0.8071, 0.1779, 0.6113], ["O", 0.7649, 0.3505, 0.9659], ["O", 0.344, 0.8443, 0.6486], ["O", 0.8201, 0.6507, 0.607], ["O", 0.5438, 0.8489, 0.8489], ["O", 0.6739, 0.3022, 0.6186], ["O", 0.0279, 0.8837, 0.9195], ["O", 0.7433, 0.9333, 0.778], ["O", 0.2637, 0.3889, 0.6384], ["O", 0.0943, 0.7273, 0.6677], ["O", 0.5296, 0.6003, 0.9485], ["Si", 0.5591, 0.4709, 0.9357], ["Si", 0.6836, 0.8386, 0.8485], ["O", 0.8203, 0.1416, 0.7494], ["O", 0.1916, 0.1215, 0.6258], ["O", 0.042, 0.171, 0.6601], ["O", 0.7451, 0.4475, 0.6782], ["O", 0.4466, 0.3193, 0.7896], ["Si", 0.8385, 0.3764, 0.6857], ["P", 0.7703, 0.1211, 0.9338], ["P", 0.7016, 0.2878, 0.9384], ["O", 0.2885, 0.7433, 0.697], ["O", 0.7548, 0.1557, 0.7984], ["O", 0.1919, 0.1097, 0.7891], ["O", 0.9891, 0.4796, 0.6989], ["O", 0.303, 0.1801, 0.9642], ["O", 0.4684, 0.7599, 0.9162], ["Si", 0.1983, 0.5059, 0.9479], ["O", 0.3574, 0.6496, 0.8208], ["O", 0.5149, 0.0412, 0.6114], ["O", 0.6989, 0.7782, 0.8188], ["O", 0.1304, 0.4372, 0.7385], ["Si", 0.4082, 0.2047, 0.6793], ["Si", 0.3218, 0.556, 0.642], ["Si", 0.0425, 0.0623, 0.8028], ["O", 0.4612, 0.153, 0.7045], ["O", 0.2571, 0.3104, 0.7583], ["O", 0.1581, 0.8823, 0.7082], ["O", 0.9311, 0.443, 0.6099]]}, "structure_after_r2scan": {"lattice_angstrom": [[9.567, 5.524, 0.0], [-9.567, 5.524, 0.0], [0.0, 0.0, 48.921]], "sites_fractional": [["Ga", 0.9939, 0.4952, 0.5738], ["Ga", 0.1653, 0.8392, 0.5737], ["Ga", 0.997, 0.998, 0.5713], ["Ga", 0.1592, 0.3265, 0.5731], ["Ga", 0.3333, 0.6612, 0.5775], ["Ga", 0.3393, 0.1677, 0.5717], ["Ga", 0.5027, 0.5018, 0.5734], ["Ga", 0.6676, 0.828, 0.5755], ["Ga", 0.5008, 0.001, 0.5743], ["Ga", 0.6654, 0.3347, 0.5688], ["Ga", 0.8332, 0.668, 0.5704], ["Ga", 0.8368, 0.1691, 0.5743], ["N", 0.1654, 0.6666, 0.5643], ["N", 0.336, 0.9991, 0.5601], ["N", 0.1697, 0.1637, 0.5604], ["N", 0.3305, 0.4947, 0.5618], ["N", 0.4999, 0.8318, 0.5635], ["N", 0.5016, 0.3377, 0.5587], ["N", 0.6653, 0.6672, 0.5587], ["N", 0.8289, 0.9999, 0.5615], ["N", 0.6671, 0.167, 0.5606], ["N", 0.833, 0.5, 0.5595], ["N", 0.9999, 0.8321, 0.5587], ["N", 0.9972, 0.3343, 0.5594], ["Ga", 0.1671, 0.6668, 0.5217], ["Ga", 0.3339, 0.9996, 0.5202], ["Ga", 0.1673, 0.1666, 0.5202], ["Ga", 0.333, 0.4994, 0.5211], ["Ga", 0.5001, 0.8327, 0.5218], ["Ga", 0.4998, 0.3347, 0.5192], ["Ga", 0.666, 0.667, 0.5197], ["Ga", 0.8317, 0.9996, 0.5207], ["Ga", 0.6667, 0.1656, 0.5201], ["Ga", 0.8342, 0.5006, 0.5194], ["Ga", 0.0005, 0.8332, 0.5195], ["Ga", 0.9994, 0.3333, 0.52], ["N", 0.0, 0.5, 0.5074], ["N", 0.1667, 0.8333, 0.5074], ["N", 0.0, 0.0, 0.5074], ["N", 0.1667, 0.3333, 0.5074], ["N", 0.3333, 0.6667, 0.5074], ["N", 0.3333, 0.1667, 0.5074], ["N", 0.5, 0.5, 0.5074], ["N", 0.6667, 0.8333, 0.5074], ["N", 0.5, 0.0, 0.5074], ["N", 0.6667, 0.3333, 0.5074], ["N", 0.8333, 0.6667, 0.5074], ["N", 0.8333, 0.1667, 0.5074], ["Ga", 0.0, 0.5, 0.4673], ["Ga", 0.1667, 0.8333, 0.4673], ["Ga", 0.0, 0.0, 0.4673], ["Ga", 0.1667, 0.3333, 0.4673], ["Ga", 0.3333, 0.6667, 0.4673], ["Ga", 0.3333, 0.1667, 0.4673], ["Ga", 0.5, 0.5, 0.4673], ["Ga", 0.6667, 0.8333, 0.4673], ["Ga", 0.5, 0.0, 0.4673], ["Ga", 0.6667, 0.3333, 0.4673], ["Ga", 0.8333, 0.6667, 0.4673], ["Ga", 0.8333, 0.1667, 0.4673], ["N", 0.1667, 0.6667, 0.4543], ["N", 0.3333, 1.0, 0.4543], ["N", 0.1667, 0.1667, 0.4543], ["N", 0.3333, 0.5, 0.4543], ["N", 0.5, 0.8333, 0.4543], ["N", 0.5, 0.3333, 0.4543], ["N", 0.6667, 0.6667, 0.4543], ["N", 0.8333, 1.0, 0.4543], ["N", 0.6667, 0.1667, 0.4543], ["N", 0.8333, 0.5, 0.4543], ["N", 0.0, 0.8333, 0.4543], ["N", 1.0, 0.3333, 0.4543], ["Ga", 0.1667, 0.6667, 0.4143], ["Ga", 0.3333, 1.0, 0.4143], ["Ga", 0.1667, 0.1667, 0.4143], ["Ga", 0.3333, 0.5, 0.4143], ["Ga", 0.5, 0.8333, 0.4143], ["Ga", 0.5, 0.3333, 0.4143], ["Ga", 0.6667, 0.6667, 0.4143], ["Ga", 0.8333, 1.0, 0.4143], ["Ga", 0.6667, 0.1667, 0.4143], ["Ga", 0.8333, 0.5, 0.4143], ["Ga", 0.0, 0.8333, 0.4143], ["Ga", 1.0, 0.3333, 0.4143], ["N", 0.0, 0.5, 0.4012], ["N", 0.1667, 0.8333, 0.4012], ["N", 0.0, 0.0, 0.4012], ["N", 0.1667, 0.3333, 0.4012], ["N", 0.3333, 0.6667, 0.4012], ["N", 0.3333, 0.1667, 0.4012], ["N", 0.5, 0.5, 0.4012], ["N", 0.6667, 0.8333, 0.4012], ["N", 0.5, 0.0, 0.4012], ["N", 0.6667, 0.3333, 0.4012], ["N", 0.8333, 0.6667, 0.4012], ["N", 0.8333, 0.1667, 0.4012], ["Ga", 0.0, 0.5, 0.3612], ["Ga", 0.1667, 0.8333, 0.3612], ["Ga", 0.0, 0.0, 0.3612], ["Ga", 0.1667, 0.3333, 0.3612], ["Ga", 0.3333, 0.6667, 0.3612], ["Ga", 0.3333, 0.1667, 0.3612], ["Ga", 0.5, 0.5, 0.3612], ["Ga", 0.6667, 0.8333, 0.3612], ["Ga", 0.5, 0.0, 0.3612], ["Ga", 0.6667, 0.3333, 0.3612], ["Ga", 0.8333, 0.6667, 0.3612], ["Ga", 0.8333, 0.1667, 0.3612], ["N", 0.1667, 0.6667, 0.3481], ["N", 0.3333, 1.0, 0.3481], ["N", 0.1667, 0.1667, 0.3481], ["N", 0.3333, 0.5, 0.3481], ["N", 0.5, 0.8333, 0.3481], ["N", 0.5, 0.3333, 0.3481], ["N", 0.6667, 0.6667, 0.3481], ["N", 0.8333, 1.0, 0.3481], ["N", 0.6667, 0.1667, 0.3481], ["N", 0.8333, 0.5, 0.3481], ["N", 0.0, 0.8333, 0.3481], ["N", 1.0, 0.3333, 0.3481], ["H", 0.3333, 1.0, 0.3272], ["H", 0.1667, 0.1667, 0.3272], ["H", 0.3333, 0.5, 0.3272], ["H", 0.5, 0.8333, 0.3272], ["H", 0.6667, 0.6667, 0.3272], ["H", 0.6667, 0.1667, 0.3272], ["H", 0.8333, 0.5, 0.3272], ["H", 0.0, 0.8333, 0.3272], ["H", 1.0, 0.3333, 0.3272], ["Ga", 0.0023, 0.4982, 0.9969], ["Ga", 0.1635, 0.8333, 0.9997], ["Ga", 0.9984, 0.9987, 0.0016], ["Ga", 0.1695, 0.3323, 0.0005], ["Ga", 0.3323, 0.6654, 0.0021], ["Ga", 0.3314, 0.1688, 0.0013], ["Ga", 0.5142, 0.5014, 0.9966], ["Ga", 0.6667, 0.8367, 0.0001], ["Ga", 0.5012, 0.002, 0.0057], ["Ga", 0.6692, 0.3487, 0.9974], ["Ga", 0.8394, 0.6729, 0.998], ["Ga", 0.8334, 0.1662, 0.9984], ["N", 0.1663, 0.6663, 0.0125], ["N", 0.3329, 0.0004, 0.0128], ["N", 0.1641, 0.1677, 0.0142], ["N", 0.3397, 0.4994, 0.0118], ["N", 0.4967, 0.8328, 0.0144], ["N", 0.4986, 0.3307, 0.0145], ["N", 0.6701, 0.6706, 0.0119], ["N", 0.8306, 0.0011, 0.0133], ["N", 0.6683, 0.1711, 0.0117], ["N", 0.8405, 0.5064, 0.012], ["N", 0.0012, 0.8342, 0.015], ["N", 0.0007, 0.3317, 0.0119], ["Ga", 0.1654, 0.6663, 0.0525], ["Ga", 0.3316, 0.9998, 0.0533], ["Ga", 0.1659, 0.1669, 0.0535], ["Ga", 0.3353, 0.4989, 0.0524], ["Ga", 0.4998, 0.8323, 0.0541], ["Ga", 0.5005, 0.3336, 0.0531], ["Ga", 0.6675, 0.6665, 0.052], ["Ga", 0.833, 0.0002, 0.0529], ["Ga", 0.6688, 0.1697, 0.0527], ["Ga", 0.835, 0.5018, 0.0519], ["Ga", 0.9992, 0.8325, 0.0534], ["Ga", 0.0001, 0.3335, 0.0523], ["N", 0.0, 0.5, 0.0662], ["N", 0.1667, 0.8333, 0.0662], ["N", 0.0, 0.0, 0.0662], ["N", 0.1667, 0.3333, 0.0662], ["N", 0.3333, 0.6667, 0.0662], ["N", 0.3333, 0.1667, 0.0662], ["N", 0.5, 0.5, 0.0662], ["N", 0.6667, 0.8333, 0.0662], ["N", 0.5, 0.0, 0.0662], ["N", 0.6667, 0.3333, 0.0662], ["N", 0.8333, 0.6667, 0.0662], ["N", 0.8333, 0.1667, 0.0662], ["Ga", 0.0, 0.5, 0.1062], ["Ga", 0.1667, 0.8333, 0.1062], ["Ga", 0.0, 0.0, 0.1062], ["Ga", 0.1667, 0.3333, 0.1062], ["Ga", 0.3333, 0.6667, 0.1062], ["Ga", 0.3333, 0.1667, 0.1062], ["Ga", 0.5, 0.5, 0.1062], ["Ga", 0.6667, 0.8333, 0.1062], ["Ga", 0.5, 0.0, 0.1062], ["Ga", 0.6667, 0.3333, 0.1062], ["Ga", 0.8333, 0.6667, 0.1062], ["Ga", 0.8333, 0.1667, 0.1062], ["N", 0.1667, 0.6667, 0.1193], ["N", 0.3333, 1.0, 0.1193], ["N", 0.1667, 0.1667, 0.1193], ["N", 0.3333, 0.5, 0.1193], ["N", 0.5, 0.8333, 0.1193], ["N", 0.5, 0.3333, 0.1193], ["N", 0.6667, 0.6667, 0.1193], ["N", 0.8333, 1.0, 0.1193], ["N", 0.6667, 0.1667, 0.1193], ["N", 0.8333, 0.5, 0.1193], ["N", 0.0, 0.8333, 0.1193], ["N", 1.0, 0.3333, 0.1193], ["Ga", 0.1667, 0.6667, 0.1593], ["Ga", 0.3333, 1.0, 0.1593], ["Ga", 0.1667, 0.1667, 0.1593], ["Ga", 0.3333, 0.5, 0.1593], ["Ga", 0.5, 0.8333, 0.1593], ["Ga", 0.5, 0.3333, 0.1593], ["Ga", 0.6667, 0.6667, 0.1593], ["Ga", 0.8333, 1.0, 0.1593], ["Ga", 0.6667, 0.1667, 0.1593], ["Ga", 0.8333, 0.5, 0.1593], ["Ga", 0.0, 0.8333, 0.1593], ["Ga", 1.0, 0.3333, 0.1593], ["N", 0.0, 0.5, 0.1723], ["N", 0.1667, 0.8333, 0.1723], ["N", 0.0, 0.0, 0.1723], ["N", 0.1667, 0.3333, 0.1723], ["N", 0.3333, 0.6667, 0.1723], ["N", 0.3333, 0.1667, 0.1723], ["N", 0.5, 0.5, 0.1723], ["N", 0.6667, 0.8333, 0.1723], ["N", 0.5, 0.0, 0.1723], ["N", 0.6667, 0.3333, 0.1723], ["N", 0.8333, 0.6667, 0.1723], ["N", 0.8333, 0.1667, 0.1723], ["Ga", 0.0, 0.5, 0.2124], ["Ga", 0.1667, 0.8333, 0.2124], ["Ga", 0.0, 0.0, 0.2124], ["Ga", 0.1667, 0.3333, 0.2124], ["Ga", 0.3333, 0.6667, 0.2124], ["Ga", 0.3333, 0.1667, 0.2124], ["Ga", 0.5, 0.5, 0.2124], ["Ga", 0.6667, 0.8333, 0.2124], ["Ga", 0.5, 0.0, 0.2124], ["Ga", 0.6667, 0.3333, 0.2124], ["Ga", 0.8333, 0.6667, 0.2124], ["Ga", 0.8333, 0.1667, 0.2124], ["N", 0.1667, 0.6667, 0.2254], ["N", 0.3333, 1.0, 0.2254], ["N", 0.1667, 0.1667, 0.2254], ["N", 0.3333, 0.5, 0.2254], ["N", 0.5, 0.8333, 0.2254], ["N", 0.5, 0.3333, 0.2254], ["N", 0.6667, 0.6667, 0.2254], ["N", 0.8333, 1.0, 0.2254], ["N", 0.6667, 0.1667, 0.2254], ["N", 0.8333, 0.5, 0.2254], ["N", 0.0, 0.8333, 0.2254], ["N", 1.0, 0.3333, 0.2254], ["H", 0.3333, 1.0, 0.2463], ["H", 0.1667, 0.1667, 0.2463], ["H", 0.3333, 0.5, 0.2463], ["H", 0.5, 0.8333, 0.2463], ["H", 0.6667, 0.6667, 0.2463], ["H", 0.6667, 0.1667, 0.2463], ["H", 0.8333, 0.5, 0.2463], ["H", 0.0, 0.8333, 0.2463], ["H", 1.0, 0.3333, 0.2463], ["O", 0.1993, 0.5914, 0.6575], ["O", 0.3406, 0.4664, 0.7114], ["O", 0.4108, 0.3623, 0.9269], ["O", 0.8825, 0.7106, 0.6934], ["O", 0.8306, 0.2768, 0.9217], ["O", 0.8262, 0.9891, 0.8563], ["P", 0.2315, 0.7422, 0.6676], ["O", 0.3606, 0.9356, 0.7386], ["O", 0.9939, 0.2239, 0.8794], ["O", 0.0008, 0.9809, 0.9654], ["P", 0.1313, 0.0217, 0.904], ["O", 0.6285, 0.1231, 0.9426], ["Si", 0.2064, 0.3664, 0.7302], ["O", 0.7833, 0.7126, 0.7756], ["O", 0.5941, 0.1856, 0.7494], ["Si", 0.737, 0.5988, 0.6819], ["P", 0.6871, 0.6508, 0.6205], ["O", 0.9642, 0.9505, 0.6076], ["P", 0.3298, 0.2558, 0.7743], ["Si", 0.4361, 0.1058, 0.7377], ["Si", 0.0314, 0.8438, 0.6853], ["O", 0.4421, 0.6045, 0.6645], ["O", 0.643, 0.3578, 0.9252], ["O", 0.8438, 0.3182, 0.6556], ["O", 0.0604, 0.1429, 0.8366], ["O", 0.4737, 0.1649, 0.654], ["O", 0.424, 0.2139, 0.6066], ["O", 0.2359, 0.1385, 0.6795], ["O", 0.1037, 0.2301, 0.7123], ["Si", 0.7541, 0.2484, 0.7398], ["O", 0.3187, 0.6877, 0.8725], ["O", 0.7589, 0.01, 0.9151], ["O", 0.352, 0.6331, 0.6132], ["O", 0.1475, 0.1518, 0.9214], ["O", 0.2638, 0.0341, 0.8964], ["O", 0.1095, 0.6727, 0.7397], ["Si", 0.5043, 0.7154, 0.9483], ["P", 0.9771, 0.1031, 0.8647], ["P", 0.6013, 0.5684, 0.8816], ["O", 0.1688, 0.9068, 0.6091], ["O", 0.1453, 0.8419, 0.9632], ["O", 0.4471, 0.5454, 0.8827], ["P", 0.3891, 0.7512, 0.8429], ["O", 0.2359, 0.5172, 0.916], ["Si", 0.1317, 0.2396, 0.634], ["O", 0.8714, 0.4094, 0.7477], ["O", 0.4556, 0.373, 0.6748], ["O", 0.6127, 0.8491, 0.965], ["Si", 0.0224, 0.5069, 0.7326], ["Si", 0.225, 0.8109, 0.7232], ["O", 0.752, 0.2463, 0.706], ["P", 0.8151, 0.0933, 0.7803], ["O", 0.6766, 0.78, 0.6123], ["Si", 0.0095, 0.8503, 0.9526], ["O", 0.3332, 0.1485, 0.7531], ["O", 0.7062, 0.6441, 0.6512], ["P", 0.8031, 0.8289, 0.7923], ["O", 0.3397, 0.8457, 0.8332], ["P", 0.8207, 0.3125, 0.6248], ["O", 0.8504, 0.1371, 0.9613], ["O", 0.6946, 0.725, 0.8715], ["Si", 0.4569, 0.5098, 0.6883], ["O", 0.8692, 0.705, 0.9612], ["O", 0.9596, 0.9304, 0.8019], ["P", 0.0872, 0.9643, 0.6244], ["Si", 0.27, 0.2547, 0.9423], ["Si", 0.0855, 0.1249, 0.6881], ["O", 0.6058, 0.4421, 0.9697], ["Si", 0.368, 0.6218, 0.8961], ["O", 0.2093, 0.3561, 0.9589], ["O", 0.3388, 0.6483, 0.9624], ["O", 0.0331, 0.8981, 0.6516], ["O", 0.6131, 0.4645, 0.8658], ["O", 0.5538, 0.5178, 0.6105], ["O", 0.6138, 0.5922, 0.7004], ["O", 0.9872, 0.9652, 0.6951], ["O", 0.0346, 0.0133, 0.8791], ["O", 0.9777, 0.1623, 0.7858], ["O", 0.0701, 0.4926, 0.9621], ["P", 0.507, 0.1687, 0.6238], ["O", 0.6475, 0.5828, 0.9128], ["O", 0.0677, 0.2542, 0.6056], ["O", 0.8049, 0.1802, 0.6123], ["O", 0.7783, 0.35, 0.9666], ["O", 0.3393, 0.8544, 0.6508], ["O", 0.8164, 0.6535, 0.6078], ["O", 0.552, 0.8416, 0.8524], ["O", 0.669, 0.3028, 0.6192], ["O", 0.0262, 0.8853, 0.9197], ["O", 0.7676, 0.9333, 0.7752], ["O", 0.2562, 0.3942, 0.6403], ["O", 0.0876, 0.7317, 0.6689], ["O", 0.5219, 0.5822, 0.9555], ["Si", 0.5708, 0.4672, 0.9378], ["Si", 0.6932, 0.836, 0.85], ["O", 0.8102, 0.1444, 0.7503], ["O", 0.1874, 0.1263, 0.627], ["O", 0.0343, 0.1747, 0.6605], ["O", 0.7375, 0.4519, 0.679], ["O", 0.4629, 0.3536, 0.7861], ["Si", 0.8304, 0.3803, 0.6863], ["P", 0.7735, 0.116, 0.9342], ["P", 0.7164, 0.2912, 0.9387], ["O", 0.2803, 0.7483, 0.6984], ["O", 0.7366, 0.1211, 0.8006], ["O", 0.21, 0.1549, 0.7942], ["O", 0.9799, 0.4843, 0.6996], ["O", 0.3083, 0.1782, 0.9652], ["O", 0.4809, 0.7394, 0.917], ["Si", 0.2023, 0.5008, 0.9481], ["O", 0.3727, 0.6368, 0.8246], ["O", 0.5087, 0.0426, 0.6124], ["O", 0.7155, 0.7958, 0.8189], ["O", 0.1245, 0.4455, 0.7386], ["Si", 0.4019, 0.2106, 0.6799], ["Si", 0.3159, 0.562, 0.6428], ["Si", 0.0541, 0.0992, 0.8053], ["O", 0.452, 0.1632, 0.7062], ["O", 0.256, 0.3221, 0.7573], ["O", 0.151, 0.889, 0.7091], ["O", 0.9275, 0.4454, 0.6107]]}, "definitions": "The barrier for holes is the channel's valence edge less the insulator's, and that for electrons is the insulator's conduction edge less the channel's. By our own rule, the glass's valence edge passes over one filled level for every 20 anions, which in oxides usually puts it 0.2 to 0.7 eV under the highest, and with nitrogen can put it further. Its conduction edge passes over up to as many empty levels that are spread over fewer than ten atoms.", "run_times": ["r²SCAN and HSE06 on the channel's crystal (4 atoms): 11 s on 16 vCPUs (Intel Xeon).", "melt, quench and vibrations of the glass with PET-MAD, 6 runs (112 atoms): 1,747 to 2,928 s each on 4 vCPUs (AMD EPYC).", "r²SCAN relaxation of the glass in the DFT code, 6 runs (112 atoms): 203 to 771 s each on 16 vCPUs (AMD EPYC, Intel Xeon).", "levels of the glass in the DFT code, once with HSE06 and twice with dielectric-dependent PBE0, 6 runs (112 atoms): 220 to 717 s each on 16 vCPUs (AMD EPYC, Intel Xeon).", "melt and quench of the insulator on the channel with PET-MAD, 10 runs (289 atoms): 1,293 to 3,683 s each on 16 vCPUs (AMD EPYC).", "r²SCAN relaxation of the stack in the DFT code, 10 runs (379 atoms): 334 to 2,213 s each on 16 vCPUs (AMD EPYC, Intel Xeon)."]}